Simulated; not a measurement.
{"formula": "Ca3Ga2As4", "space_group": "C2/c", "property": "electric field gradients and quadrupole couplings", "method": {"name": "r²SCAN", "program": "dft", "known_error": "In our tests on 74 crystals, 83 quadrupole couplings of various elements lay typically 10% from the measured ones, and within 25% four times in five, though small ones can be far off."}, "notes": ["The gradients are for atoms at rest. Vzz is the tensor's principal value of largest size. A coupling is the size of eQVzz/h, for the isotope's tabulated quadrupole moment Q (Stone, IAEA, INDC(NDS)-0833, 2021). A site's number counts its element's sites in the structure's order."], "caution": "Some of these results are doubtful; see the notes after them.", "structure": {"cell": {"a": 12.973, "b": 10.153, "c": 6.635, "beta": 91.48}, "sites": [["Ca", "4e", 0, 0.1007, 0.25], ["Ca", "8f", 0.1226, 0.3742, 0.98], ["Ga", "8f", 0.2028, 0.1213, 0.5912], ["As", "8f", 0.112, 0.3291, 0.4789], ["As", "8f", 0.1522, 0.0902, 0.9397]], "relaxed_in": "r²SCAN", "starting_structure": "a guess, made by putting other elements into another crystal's structure, and relaxing or resizing it with learned potentials"}, "values": {"sites": {"Ca1": {"Vzz_1e21_V_per_m2": -0.79, "asymmetry": 0.04, "isotope": "43Ca", "quadrupole_coupling_size_MHz": 0.782, "highest_NQR_line_MHz": 0.167}, "Ca2": {"Vzz_1e21_V_per_m2": 2.03, "asymmetry": 0.16, "isotope": "43Ca", "quadrupole_coupling_size_MHz": 2.01, "highest_NQR_line_MHz": 0.429}, "Ga": {"Vzz_1e21_V_per_m2": 1.84, "asymmetry": 0.82, "isotope": "69Ga", "quadrupole_coupling_size_MHz": 7.63, "highest_NQR_line_MHz": 4.22}, "As1": {"Vzz_1e21_V_per_m2": -10.5, "asymmetry": 0.13, "Vzz_axis": "at 81° to its shortest bond (to Ga)", "isotope": "75As", "quadrupole_coupling_size_MHz": 79.1, "highest_NQR_line_MHz": 39.7}, "As2": {"Vzz_1e21_V_per_m2": 12.5, "asymmetry": 0.87, "Vzz_axis": "at 39° to its shortest bond (to Ga)", "isotope": "75As", "quadrupole_coupling_size_MHz": 94.3, "highest_NQR_line_MHz": 52.7}}}, "ground_state": {"method": "r²SCAN", "program": "dft", "energy_above_hull_meV_per_atom": 11, "magnetic_order": "none"}, "notes_on_the_results": {"notes": ["By Löwdin's projections, As1's p orbital along the axis of Vzz holds 1.50 electrons, and the two across it 1.27 each on average; As2's p orbital along the axis of Vzz holds 1.16 electrons, and the two across it 1.43 each on average. These counts move charge from anions to cations, so they compare only between sites with like neighbours, and to about 0.03 electron. In our tests such counts followed large changes of a gradient, but not always those of about 10%.", "Where the asymmetry is near 1, Vzz's sign and axis say little.", "The remaining notes are on the crystal's structure and ground state.", "The crystal lies 11 meV per atom above another structure of this formula, one built by analogy with a form of Ca₃In₂As₄, in space group Pnnm.", "At its size, the gap in r²SCAN is typically 20 to 40% too narrow, by our tests, and can be under half the real one."]}, "run_times": {"this_property": ["r²SCAN single point with electric field gradients (18 atoms, 90 k-points): 11 s on 16 vCPUs (AMD EPYC).", "r²SCAN single point (18 atoms, 90 k-points): 15 s on 16 vCPUs (AMD EPYC).", "Together these used 6.9 vCPU-minutes."]}}